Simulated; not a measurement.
{"formula": "MgSb2H2F14", "space_group": "Pnma", "property": "orbital make-up of the electronic states", "method": {"name": "r²SCAN, with Löwdin's projections of the states", "program": "our DFT code", "known_error": "In our tests on 61 crystals, our DFT code and VASP agreed within 0.05 eV on a centre and 1 point on a share nine times in ten, but another choice of orbitals often changes a share by 10 to 60% of itself, and typically moves a centre by 0.1 eV, or by 0.3 for an early metal's d and 0.7 for a metal's p."}, "notes": ["Our DFT code projects the states on free atoms' orbitals, made orthogonal by Löwdin's method, and our own script averages over energy, so counts and shares are approximate.", "A shell's centre is the mean energy of the middle 80% of its filled states, over all its element's atoms, and its marks are the means around their 10% and 90% points. Its count includes its share of the bonds, so a formally empty shell has one too.", "What a shell has below the lowest energy that is counted, as in the 2s bands of N, O and F, is left out, so its count can be short.", "Energies are from the valence-band top, and states are counted down to −12 eV, or −17 for Sb 5s. A shell may have gaps between its marks, so its centre is a mean and needn't be a level. Weight in a distant band can pull a mark far out, and the centre too.", "The shares of the highest filled and the lowest empty state are means over any states that are degenerate with them. Those within 0.3 eV can differ, since a flatter band nearby can outweigh that state.", "The rest of the states lies in shells that aren't named, such as most elements' outer s, or in no orbital, as between the atoms. Most metals' empty p shells aren't projected on, so their neighbours' counts and shares take in part of that weight.", "These states are calculated without spin–orbit coupling, which would split Sb 5p.", "The remaining notes are on the crystal's structure and ground state.", "The gap of a halide in r²SCAN is typically 25 to 35% too narrow, by our tests."], "values": {"filled_shells": {"Sb 5s": {"electrons_per_atom": 0.6, "centre_eV": -6.94, "lower_mark_eV": -7.4, "upper_mark_eV": -5.7}, "Sb 5p": {"electrons_per_atom": 0.8, "centre_eV": -3.58, "lower_mark_eV": -4.8, "upper_mark_eV": -1.8}, "H 1s": {"electrons_per_atom": 0.2, "centre_eV": -5.92, "lower_mark_eV": -6.8, "upper_mark_eV": -4.6}, "F 2p": {"electrons_per_atom": 5.6, "centre_eV": -1.69, "lower_mark_eV": -4.6, "upper_mark_eV": -0.4}}, "shares_within_0.3_eV_of_the_valence_band_top_percent": {"F 2p": 100}, "shares_within_0.3_eV_of_the_conduction_band_bottom_percent": {"Sb 5s": 48, "F 2p": 32, "H 1s": 4, "the rest": 16}, "shares_of_the_highest_filled_state_percent": {"F 2p": 100}, "shares_of_the_lowest_empty_state_percent": {"Sb 5s": 46, "F 2p": 29, "H 1s": 4, "the rest": 20}}, "structure": {"cell": {"a": 12.873, "b": 12.352, "c": 6.717}, "sites": [["Mg", "4c", 0.0912, 0.25, 0.2764], ["Sb", "4a", 0, 0, 0], ["Sb", "4c", 0.3318, 0.25, 0.9666], ["H", "8d", 0.0865, 0.0932, 0.5728], ["F", "4c", 0.2196, 0.25, 0.79], ["F", "4c", 0.2368, 0.25, 0.1927], ["F", "4c", 0.4388, 0.25, 0.7763], ["F", "4c", 0.4412, 0.25, 0.1687], ["F", "8d", 0.0257, 0.027, 0.7247], ["F", "8d", 0.0637, 0.1361, 0.0692], ["F", "8d", 0.1208, 0.1331, 0.4693], ["F", "8d", 0.1285, 0.5671, 0.0189], ["F", "8d", 0.1679, 0.5991, 0.4841]], "relaxed_in": "r²SCAN", "starting_structure": "a measured one from the Crystallography Open Database"}, "ground_state": {"method": "r²SCAN", "program": "our DFT code", "energy_above_hull_meV_per_atom": 4, "magnetic_order": "none"}, "run_times": {"this_property": ["Our DFT code, r²SCAN single point with density of states (76 atoms, 36 k-points, 225-point k-mesh for the density of states): 3.1 min on 16 vCPUs (AMD EPYC)."]}}